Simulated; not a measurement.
{"formula": "K3Ag2PbF9", "space_group": "P-3m1", "property": "orbital make-up of the electronic states", "method": {"name": "r²SCAN, with Löwdin's projections of the states", "program": "our DFT code", "known_error": "In our tests on 61 crystals, our DFT code and VASP agreed within 0.05 eV on a centre and 1 point on a share nine times in ten, but another choice of orbitals often changes a share by 10 to 60% of itself, and typically moves a centre by 0.1 eV, or by 0.3 for an early metal's d and 0.7 for a metal's p."}, "notes": ["Our DFT code projects the states on free atoms' orbitals, made orthogonal by Löwdin's method, and our own script averages over energy, so counts and shares are approximate.", "A shell's centre is the mean energy of the middle 80% of its filled states, over all its element's atoms, and its marks are the means around their 10% and 90% points. Its count includes its share of the bonds, so a formally empty shell has one too.", "What a shell has below the lowest energy that is counted, as in the 2s bands of N, O and F, is left out, so its count can be short.", "Energies are from the Fermi level, and states are counted down to −12 eV, or −17 for K 3p and Pb 6s. A shell may have gaps between its marks, so its centre is a mean and needn't be a level. Weight in a distant band can pull a mark far out, and the centre too.", "Densities of states are of both spins, and are converged to about 5%, except beside narrow peaks and in dips. Those at the Fermi level are averaged over about 0.1 eV, so beside a steep edge they take in its tail.", "The empty d shell of K isn't projected on, though those of Ca, Sr and Ba are. So the other atoms' figures take in part of that weight, and can read up to about a fifth higher than they would beside one of those three.", "The rest of the states lies in shells that aren't named, such as most elements' outer s, or in no orbital, as between the atoms. Most metals' empty p shells aren't projected on, so their neighbours' counts and shares take in part of that weight.", "These states are calculated without spin–orbit coupling, which would split Pb 6p.", "The remaining notes are on the crystal's structure and ground state.", "Without a U, r²SCAN can turn an insulating oxide or halide with moments into a metal.", "r²SCAN can give a metal moments that are too large, or that the real one lacks, and can choose the wrong order."], "caution": "The crystal's structure or ground state is in some doubt; see the notes after the results.", "structure": {"cell": {"a": 6.222, "c": 8.007}, "sites": [["K", "1a", 0, 0, 0], ["K", "2d", "1/3", "2/3", 0.2573], ["Ag", "2d", "1/3", "2/3", 0.8316], ["Pb", "1b", 0, 0, 0.5], ["F", "3e", 0.5, 0, 0], ["F", "6i", 0.1614, 0.8386, 0.6732]], "relaxed_in": "r²SCAN", "starting_structure": "a calculated one from the Alexandria database"}, "values": {"filled_shells": {"K 3p": {"electrons_per_atom": 6.0, "centre_eV": -13.06, "lower_mark_eV": -13.2, "upper_mark_eV": -13.0}, "Ag 4d": {"electrons_per_atom": 9.6, "centre_eV": -2.38, "lower_mark_eV": -5.0, "upper_mark_eV": -0.9}, "Pb 6s": {"electrons_per_atom": 1.4, "centre_eV": -6.33, "lower_mark_eV": -8.7, "upper_mark_eV": -0.8}, "Pb 6p": {"electrons_per_atom": 0.7, "centre_eV": -5.54, "lower_mark_eV": -6.1, "upper_mark_eV": -2.7}, "F 2p": {"electrons_per_atom": 5.7, "centre_eV": -4.25, "lower_mark_eV": -5.7, "upper_mark_eV": -2.7}}, "states_at_the_fermi_level_per_eV_per_atom": 0.28, "mean_states_per_eV_per_atom_in_ranges_from_the_fermi_level": {"−1.5 to 0 eV": 0.26, "−0.3 to 0 eV": 0.21, "0 to 0.3 eV": 0.21, "0 to 1.5 eV": 0.089}, "shares_at_the_fermi_level_percent": {"Ag 4d": 54, "F 2p": 36, "Pb 6s": 5, "Pb 6p": 1, "the rest": 4}, "states_at_the_fermi_level_per_eV_per_atom_of_its_element": {"Ag 4d": 1.15, "Pb 6s": 0.21, "Pb 6p": 0.026, "F 2p": 0.17}}, "ground_state": {"method": "r²SCAN", "program": "our DFT code", "energy_above_hull_meV_per_atom": 66, "magnetic_order": "antiferromagnetic", "kind_of_order_is_decided_in_this_method": false}, "notes_on_the_results": {"notes": ["Within 1.5 eV of the Fermi level the density of states, per eV and atom and averaged over about 0.1 eV, is highest (0.39) at −1.30 eV. It stays above half of that from −1.53 to −1.12 eV, which reaches beyond those 1.5 eV. Within 1.5 eV of the Fermi level it is lowest (0.000) at the upper end of that range.", "The remaining notes are on the crystal's structure and ground state.", "The magnetic order is undecided, since the lowest states are too close to rank with confidence."]}, "run_times": {"this_property": ["Our DFT code, r²SCAN single point with density of states (30 atoms, 147 k-points, 576-point k-mesh for the density of states, spin-polarised): 1.7 min on 16 vCPUs (Intel Xeon)."]}}